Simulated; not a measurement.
{"formula": "TiSi2", "space_group": "Pnma", "property": "relaxed structure and formation energy", "method": {"name": "r²SCAN", "program": "dft", "known_error": "On alloys and other crystals with few anions or none in our tests, it missed measured formation enthalpies by 0.05 eV per atom and volumes by 1.5% on average. Its competing phases and elements may have used any of our builds. Put on one zero, their energies agreed within 0.13 meV per atom in nine of ten, but about one magnetic run in fifty ended in another state."}, "notes": ["A learned potential took the relaxation's first steps, and DFT finished it. No distortion of lower symmetry was looked for, except any that an order of spins or orbitals brings, so the crystal may be unstable against one.", "The hull is built from a list of measured and predicted phases of these elements, in the same method. Most of those were relaxed by a learned potential and then loosely by DFT, which in a few left the potential's cell as it was.", "In our tests the cohesive energies of 22 transition metals missed by 0.4 eV per atom on average, and a compound carries its elements' errors in proportion.", "The states at the Fermi level are averaged over about 0.1 eV.", "A label such as Si1 counts that element's sites, in the structure's order.", "The formation energy is relative to ω-Ti (lower in r²SCAN than its usual form) and diamond Si."], "values": {"formation_energy_eV_per_atom": -0.457, "energy_above_hull_meV_per_atom": 90, "cohesive_energy_eV_per_atom": 5.13, "band_gap_eV": 0.0, "states_at_fermi_level_per_eV_per_atom": 0.16, "unenhanced_sommerfeld_coefficient_mJ_per_K2_per_mol_of_atoms": 0.38, "density_g_per_cm3": 3.99, "volume_Å3_per_atom": 14.43, "magnetic_order": "none", "dimensions_of_bonding": 3, "is_polar": false, "nearest_neighbours_Å": {"Si–Si": 2.42, "Ti–Si": 2.6}, "neighbours": {"Ti": "9 Si at 2.60 to 2.71 Å and 2 Ti at 3.37 Å [1 more Si at 3.15 Å]", "Si1": "4 Si (2 at 2.42 and 2 at 2.56 Å) and 4 Ti (2 at 2.65, 1 at 2.66 and 1 at 2.71 Å)", "Si2": "2 Si at 2.42 Å and 5 Ti (2 at 2.60, 2 at 2.61 and 1 at 2.66 Å)"}, "lowest_mixture_of_other_formulas": [{"formula": "TiSi", "space_group": "Pnma", "share_of_atoms": 0.667, "formation_energy_eV_per_atom": -0.796, "structure_is_from": "the Materials Project"}, {"formula": "Si", "share_of_atoms": 0.333}], "energy_above_that_mixture_meV_per_atom": 73}, "measured": ["Measured on TiSi2 (face-centred orthorhombic, Fddd): Sommerfeld coefficient 1.12 mJ/(K²·mol of atoms) (single crystal, low-temperature heat capacity).", "Measured on TiSi2 (Fddd): Sommerfeld coefficient 1.12 mJ/(K² mol of atoms) (from 1.6 to 22 K, from the heat capacity, on a single crystal).", "Measured on TiSi2 (face-centred orthorhombic, Fddd): band gap 0 eV (a metal, no gap).", "Measured on TiSi2 (ε): band gap 0 eV (metallic, no gap).", "Measured on TiSi2 (Fddd): density 4.1 g/cm³.", "Measured on TiSi2 (orthorhombic, Fddd): density 4.13 g/cm³ (X-ray density).", "Measured on TiSi2 (orthorhombic, Fddd): density 4 g/cm³.", "Measured on TiSi2 (orthorhombic, Fddd): formation enthalpy -42.9 kcal/mol.", "Measured on TiSi2 (Fddd): formation enthalpy -0.59 eV per atom (give or take 0.029, by high-temperature calorimetry).", "Measured on TiSi2 (Fddd): formation enthalpy -160 kJ/mol (mass spectrometry).", "Measured on TiSi2 (Fddd): volume 14.14 Å³/atom (diffraction)."], "structure": {"cell": {"a": 5.774, "b": 3.525, "c": 8.508}, "sites": [["Ti", "4c", 0.1682, 0.25, 0.124], ["Si", "4c", 0.1294, 0.25, 0.4357], ["Si", "4c", 0.1502, 0.25, 0.8111]], "relaxed_in": "r²SCAN", "before_relaxation": {"source": "a calculated one from the Open Quantum Materials Database", "space_group": "Pnma", "cell": {"a": 5.78, "b": 3.544, "c": 8.52}, "sites": [["Ti", "4c", 0.1677, 0.25, 0.1235], ["Si", "4c", 0.1296, 0.25, 0.4354], ["Si", "4c", 0.1488, 0.25, 0.8093]]}}, "notes_on_the_results": {"notes": ["The crystal lies 90 meV per atom above another structure of this formula, one from the Materials Project in space group Cmcm. That structure has a formation energy of −0.547 eV per atom and 14.2 Å³ per atom, and is listed with 6 atoms in its primitive cell. On its own mesh of k-points, that structure's gap is zero in r²SCAN. The Materials Project or the COD lists a sample in that space group.", "Another structure of this formula, a measured one (COD 1532210) in space group Fddd, lies 67 meV per atom below the crystal.", "This formula's usual form at room temperature is the measured one in space group Fddd, though that isn't the lowest in this calculation.", "No lower state came from starting with parallel spins.", "It has no gap, as the valence and conduction bands overlap, by at least 0.37 eV."]}, "run_times": {"relaxation_and_ground_state": ["The learned potential PET-MAD, first guess at the structure, which DFT may not use (12 atoms): 14 s on 4 vCPUs (AMD EPYC).", "r²SCAN single point, 5 runs (12 atoms): from 11 s (48 k-points, spin-polarised) to 20 s (480 k-points) on 4 vCPUs (AMD EPYC), summing to 75 s.", "r²SCAN relaxation, 2 runs (12 atoms): 10 s (240 k-points, 7 steps) and 12 s (480 k-points, 4 steps) on 16 vCPUs (AMD EPYC).", "r²SCAN single point with band energies, 3 runs (12 atoms, 240 k-points): from 3 s (bands at 66 k-points) to 14 s (bands at 725 k-points) on 16 vCPUs (AMD EPYC), summing to 27 s.", "r²SCAN single point with band energies (12 atoms, 240 k-points, bands at 27 k-points): 14 s on 4 vCPUs (AMD EPYC).", "Together these used 20 vCPU-minutes."]}}